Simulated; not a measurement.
{"formula": "AgNi5Se8", "space_group": "F-43m", "property": "band gap", "method": {"name": "HSE06, without phonons or spin–orbit coupling", "program": "dft", "known_error": "In our tests HSE06 left no gap in two magnets that are measured to have one of about 1 eV or more."}, "notes": ["The calculation keeps the crystal's symmetry, so it could miss a gap that needs orbitals or charges to order, or atoms to pair.", "The remaining notes are on the crystal's structure and ground state.", "Without a U, r²SCAN can turn an insulating sulfide or selenide with moments into a metal, as r²SCAN did GaV₄S₈ in our tests, though most such metals had no gap in HSE06 either.", "r²SCAN can give a metal moments that are too large, or that the real one lacks, and can choose the wrong order."], "caution": "Some of these results are doubtful; see the notes after them.", "values": {"band_gap_eV": 0.0, "sizes_of_the_largest_moments_within_atomic_spheres_μB": {"Ni": 1.23, "Se": 0.15}}, "structure": {"cell": {"a": 10.173}, "sites": [["Ag", "4a", 0, 0, 0], ["Ni", "4c", 0.25, 0.25, 0.25], ["Ni", "16e", 0.6248, 0.6248, 0.6248], ["Se", "16e", 0.384, 0.384, 0.384], ["Se", "16e", 0.8589, 0.8589, 0.8589]], "relaxed_in": "r²SCAN", "starting_structure": "a calculated one from the Alexandria database"}, "ground_state": {"method": "r²SCAN", "program": "dft", "energy_above_hull_meV_per_atom": 32, "band_gap_eV": 0.0, "magnetic_order": "ferrimagnetic"}, "notes_on_the_results": {"notes": ["It isn't counted as a half-metal in HSE06: the minority spin has a gap of 1.15 eV, but the Fermi level lies at or beyond its lower edge.", "HSE06's state is the lower of two that were found with the d or f orbitals filled differently, by 8 meV per atom."]}, "run_times": {"this_property": ["HSE06 single point with band energies (14 atoms, 4×4×4 k-mesh, bands at 2 k-points, spin-polarised): 16 min on 16 vCPUs (AMD EPYC).", "PBEsol+U single point, 2 runs (14 atoms, 2×2×2 k-mesh, spin-polarised): 6 to 19 s each on 4 vCPUs (AMD EPYC).", "PBEsol+U search for the lowest filling of the orbitals (14 atoms, 2×2×2 k-mesh, spin-polarised, light settings): 2.4 min on 4 vCPUs (AMD EPYC).", "PBEsol+U single point, 5 runs (14 atoms, 2×2×2 k-mesh, spin-polarised): 5 to 27 s each on 4 vCPUs (AMD EPYC), summing to 70 s.", "HSE06 single point with band energies (14 atoms, 4×4×4 k-mesh, bands at 2 k-points, spin-polarised): 3.1 min on 16 vCPUs (AMD EPYC).", "Together these used 5.2 vCPU-hours."]}}